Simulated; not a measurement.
{"material": "amorphous Ge₀.₆Mg₀.₄O₁.₃₇N₀.₁₅ on SiGe₃", "family": "amorphous insulators on silicon, germanium and other cubic channels", "design": {"channel": "SiGe3", "host": "Ge", "guest": "Mg", "share": 0.4, "nitrogen": 0.1}, "what": "one periodic stack of amorphous Ge₀.₆Mg₀.₄O₁.₃₇N₀.₁₅ and SiGe₃(001), with two interfaces", "formula": "Mg23Ge98N10O92Si24", "method": "A stack is periodic, with two abrupt interfaces on SiGe₃(001), and has no native oxide, interlayer, hydrogen or fixed charge. The insulator has just enough extra anions to take the electrons of the faces' cut bonds. The channel is an unstrained, ordered cell of eight atoms, and not a random alloy. The insulator was melted and quenched between the faces by the learned potential PET-MAD, with every mass set to 25 u, under restraints that keep the channel whole, its back bonds free of anions, the anions apart and the film unpolarised. Then r²SCAN relaxed it for up to about eight steps at one k-point, with the channel's inner planes held, and lined up the two sides by the potentials at their atoms. The insulator's edges are medians over 6 cells of the glass alone, which PET-MAD quenched and r²SCAN relaxed. They are from PBE0 with 1/ε∞ of exact exchange, in one snapshot of PET-MAD's zero-point and 300 K vibrations. The channel's edges are HSE06's at r²SCAN's lattice, with the valence edge raised as spin–orbit coupling raises r²SCAN's. The code is our DFT code, but for the channel's lattice and spin–orbit shift and the glass's ε∞, which are VASP's.", "check_against_measurements": {"summary": "This method failed its check, against internal photoemission from one group on 12 channels and photoemission from seven groups on silicon. Between channels, a change in the insulator's conduction edge over the channel's valence edge was 0.68 eV off (root mean square), where 0.5 was allowed and predicting no change gives 0.70. A change of insulator was 0.69 eV off for electrons, against 0.64, and 0.87 for holes, against 0.92. Without silica, both were about twice as far off as predicting no change. Against internal photoemission, the conduction edges of insulators other than silica lay 0.5 eV too low on silicon, on average, and 0.5 eV too high on germanium. Barriers for holes were 0.7 eV too high on average, and Al₂O₃'s and HfO₂'s on silicon 0.9 to 2.3 eV too high. Nine of the alloy channels weren't compared, SiGe among them. The channel's gap, which the barrier for electrons subtracts, is unchecked, as are the density, the permittivity and the bonds.", "properties": {}}, "caveats": ["The potential feels no long-range field, and it sets where the ions near the interface end up, and so the interface's dipole. Melting eight pairs again in r²SCAN moved their mean barriers by up to 0.7 eV, and the standard errors leave that out.", "A stack has a gap if r²SCAN gives it over 0.3 eV at its one k-point. The others are averaged in, and the mean is unsound if they are the majority.", "By our own rule, a cell is partly crystallised if its cations' strongest Bragg peak is over half a perfect crystal's. Glassy ones have 0.15 to 0.4 of it, and some lie between.", "The hybrid's gaps of these glasses can miss those of real films by about 2 eV either way. Silica's is 9.9 eV against a measured 8.9 (Afanas'ev and Stesmans, 2000)."], "this_stack": {"electron_barrier_ev": 2.202, "hole_barrier_ev": 2.48, "r2scan_gap_at_one_k_point_ev": 0.091}, "mean_of_all_stacks": {"electron_barrier_ev": 1.176, "hole_barrier_ev": 3.507, "percent_with_a_gap": 50.0}, "partly_crystallised": false, "strongest_bragg_peak_of_the_cations": 0.236, "mean_atom_of_the_channel_faces": {"bonds_to_insulator_anions": 2.062, "bonds_to_insulator_cations": 0.0, "bonds_along_the_face": 0.0, "share_with_under_four_bonds": 0.0}, "largest_force_left_ev_angstrom": 0.075, "quench_ps": 14.4, "structure_from_learned_potential": {"lattice_angstrom": [[11.229, 0.0, 0.0], [0.0, 11.229, 0.0], [0.0, 0.0, 32.655]], "sites_fractional": [["Ge", 0.0458, 0.0458, 0.4314], ["Ge", 0.2375, 0.2593, 0.4137], ["Ge", 0.0299, 0.5158, 0.4257], ["Ge", 0.2512, 0.729, 0.4359], ["Ge", 0.5021, 0.0327, 0.4246], ["Ge", 0.7374, 0.2251, 0.4318], ["Ge", 0.5487, 0.5214, 0.4324], ["Ge", 0.7446, 0.7417, 0.4283], ["Ge", 0.3766, 0.1359, 0.377], ["Ge", 0.3869, 0.6201, 0.3901], ["Ge", 0.8827, 0.1242, 0.387], ["Ge", 0.8774, 0.6243, 0.3861], ["Si", 0.1179, 0.3865, 0.376], ["Si", 0.1401, 0.8804, 0.3927], ["Si", 0.6443, 0.3776, 0.3873], ["Si", 0.6226, 0.88, 0.3885], ["Si", 0.2496, 0.9973, 0.344], ["Si", 0.2582, 0.5055, 0.3431], ["Si", 0.7519, 0.9983, 0.3458], ["Si", 0.7553, 0.5011, 0.3438], ["Ge", 0.9949, 0.2507, 0.3412], ["Ge", 0.0074, 0.7588, 0.3473], ["Ge", 0.5126, 0.2643, 0.3425], ["Ge", 0.5016, 0.7532, 0.3456], ["Ge", 0.1264, 0.1236, 0.3009], ["Ge", 0.3736, 0.3764, 0.3009], ["Ge", 0.1264, 0.6236, 0.3009], ["Ge", 0.3736, 0.8764, 0.3009], ["Ge", 0.6264, 0.1236, 0.3009], ["Ge", 0.8736, 0.3764, 0.3009], ["Ge", 0.6264, 0.6236, 0.3009], ["Ge", 0.8736, 0.8764, 0.3009], ["Ge", 0.0014, 0.9986, 0.2569], ["Ge", 0.2486, 0.2514, 0.2569], ["Ge", 0.0014, 0.4986, 0.2569], ["Ge", 0.2486, 0.7514, 0.2569], ["Ge", 0.5014, 0.9986, 0.2569], ["Ge", 0.7486, 0.2514, 0.2569], ["Ge", 0.5014, 0.4986, 0.2569], ["Ge", 0.7486, 0.7514, 0.2569], ["Ge", 0.3736, 0.1236, 0.214], ["Ge", 0.3736, 0.6236, 0.214], ["Ge", 0.8736, 0.1236, 0.214], ["Ge", 0.8736, 0.6236, 0.214], ["Si", 0.1264, 0.3764, 0.214], ["Si", 0.1264, 0.8764, 0.214], ["Si", 0.6264, 0.3764, 0.214], ["Si", 0.6264, 0.8764, 0.214], ["Si", 0.2486, 0.9986, 0.1719], ["Si", 0.2486, 0.4986, 0.1719], ["Si", 0.7486, 0.9986, 0.1719], ["Si", 0.7486, 0.4986, 0.1719], ["Ge", 0.0014, 0.2514, 0.1719], ["Ge", 0.0014, 0.7514, 0.1719], ["Ge", 0.5014, 0.2514, 0.1719], ["Ge", 0.5014, 0.7514, 0.1719], ["Ge", 0.1264, 0.1236, 0.129], ["Ge", 0.3736, 0.3764, 0.129], ["Ge", 0.1264, 0.6236, 0.129], ["Ge", 0.3736, 0.8764, 0.129], ["Ge", 0.6264, 0.1236, 0.129], ["Ge", 0.8736, 0.3764, 0.129], ["Ge", 0.6264, 0.6236, 0.129], ["Ge", 0.8736, 0.8764, 0.129], ["Ge", 0.0013, 0.9988, 0.0846], ["Ge", 0.2548, 0.2459, 0.0883], ["Ge", 0.0047, 0.495, 0.0825], ["Ge", 0.2519, 0.7473, 0.0831], ["Ge", 0.5074, 0.9978, 0.0848], ["Ge", 0.7536, 0.251, 0.0813], ["Ge", 0.5068, 0.5027, 0.0816], ["Ge", 0.7493, 0.7461, 0.0832], ["Ge", 0.3815, 0.1288, 0.0451], ["Ge", 0.3767, 0.6285, 0.0354], ["Ge", 0.8806, 0.1149, 0.0362], ["Ge", 0.8622, 0.6064, 0.0388], ["Si", 0.1482, 0.3703, 0.0441], ["Si", 0.1327, 0.8822, 0.0423], ["Si", 0.6465, 0.3917, 0.0379], ["Si", 0.6301, 0.8783, 0.04], ["Si", 0.2539, 0.0148, 0.0026], ["Si", 0.2846, 0.462, 0.9981], ["Si", 0.7771, 0.9623, 0.9949], ["Si", 0.7468, 0.5121, 0.9746], ["Ge", 0.0512, 0.2206, 0.001], ["Ge", 0.9895, 0.7576, 0.0048], ["Ge", 0.5006, 0.2672, 0.0032], ["Ge", 0.4635, 0.8094, 0.9957], ["Ge", 0.8908, 0.3246, 0.9285], ["O", 0.3916, 0.3717, 0.9821], ["O", 0.4458, 0.5756, 0.9249], ["O", 0.9991, 0.0884, 0.8936], ["Ge", 0.2126, 0.4604, 0.5683], ["O", 0.2508, 0.9246, 0.7284], ["O", 0.7899, 0.264, 0.4777], ["O", 0.0797, 0.2966, 0.6398], ["Ge", 0.5197, 0.4748, 0.6639], ["Mg", 0.3656, 0.6512, 0.5405], ["O", 0.7883, 0.0424, 0.7474], ["O", 0.5626, 0.1187, 0.789], ["O", 0.8499, 0.8141, 0.4589], ["O", 0.2842, 0.1524, 0.6443], ["O", 0.379, 0.941, 0.8135], ["Ge", 0.3552, 0.6193, 0.7237], ["Ge", 0.112, 0.9265, 0.7056], ["Ge", 0.0317, 0.0351, 0.7883], ["Ge", 0.2818, 0.1107, 0.4883], ["Ge", 0.1316, 0.5767, 0.7769], ["O", 0.4022, 0.0101, 0.4675], ["Mg", 0.6273, 0.9366, 0.6538], ["Ge", 0.7817, 0.5232, 0.6419], ["O", 0.512, 0.4457, 0.4789], ["O", 0.0285, 0.2711, 0.9488], ["Mg", 0.5421, 0.2195, 0.8401], ["Ge", 0.7536, 0.8598, 0.5709], ["N", 0.1829, 0.4894, 0.9641], ["Mg", 0.9036, 0.7882, 0.6492], ["O", 0.5875, 0.6205, 0.7887], ["O", 0.0076, 0.6061, 0.7455], ["Ge", 0.8957, 0.9118, 0.5], ["O", 0.87, 0.2427, 0.582], ["O", 0.4528, 0.908, 0.6512], ["O", 0.2449, 0.6022, 0.5856], ["Mg", 0.6259, 0.4817, 0.7531], ["Mg", 0.8638, 0.0959, 0.6168], ["O", 0.312, 0.38, 0.4391], ["Mg", 0.8485, 0.1532, 0.8541], ["Mg", 0.6138, 0.6798, 0.9164], ["O", 0.2399, 0.0118, 0.525], ["O", 0.1652, 0.7063, 0.8041], ["O", 0.8569, 0.9233, 0.6039], ["Ge", 0.6948, 0.1605, 0.7668], ["O", 0.5863, 0.3901, 0.8101], ["Ge", 0.0432, 0.4072, 0.8631], ["O", 0.7431, 0.6432, 0.9537], ["O", 0.3101, 0.8047, 0.8945], ["O", 0.3004, 0.6885, 0.6798], ["N", 0.1704, 0.1484, 0.4491], ["N", 0.0195, 0.864, 0.5296], ["O", 0.8776, 0.8622, 0.9793], ["O", 0.389, 0.5342, 0.8455], ["O", 0.6679, 0.2592, 0.7255], ["O", 0.8226, 0.4516, 0.5273], ["Ge", 0.3762, 0.2658, 0.6229], ["Mg", 0.3227, 0.3532, 0.8566], ["Ge", 0.3714, 0.3825, 0.489], ["N", 0.0656, 0.3968, 0.5578], ["O", 0.0776, 0.0749, 0.6868], ["O", 0.6496, 0.8975, 0.8178], ["Mg", 0.7617, 0.2819, 0.5357], ["O", 0.471, 0.3281, 0.888], ["Ge", 0.6698, 0.1426, 0.9321], ["O", 0.9033, 0.6749, 0.8224], ["Ge", 0.8721, 0.6326, 0.7719], ["O", 0.164, 0.3183, 0.8773], ["O", 0.012, 0.9311, 0.7483], ["O", 0.9152, 0.4618, 0.6262], ["Ge", 0.3887, 0.914, 0.6027], ["O", 0.5422, 0.6228, 0.5462], ["N", 0.6512, 0.1238, 0.6374], ["O", 0.3909, 0.7458, 0.7522], ["O", 0.805, 0.6485, 0.67], ["N", 0.6707, 0.4103, 0.662], ["Ge", 0.7429, 0.8926, 0.7296], ["O", 0.7132, 0.0022, 0.9523], ["Mg", 0.1798, 0.7266, 0.6319], ["Mg", 0.771, 0.3941, 0.822], ["O", 0.4895, 0.5297, 0.7149], ["Ge", 0.5436, 0.5382, 0.8289], ["O", 0.7598, 0.9496, 0.5253], ["O", 0.5092, 0.7235, 0.8643], ["O", 0.7911, 0.8992, 0.68], ["O", 0.0094, 0.5397, 0.8935], ["O", 0.2337, 0.8943, 0.6099], ["N", 0.3515, 0.929, 0.9749], ["O", 0.5874, 0.9072, 0.7258], ["Mg", 0.5239, 0.9495, 0.7806], ["O", 0.5088, 0.9739, 0.8896], ["O", 0.0149, 0.7114, 0.6045], ["O", 0.9138, 0.9873, 0.8258], ["O", 0.1669, 0.1112, 0.977], ["N", 0.6303, 0.8206, 0.6022], ["O", 0.2964, 0.4852, 0.5197], ["O", 0.0829, 0.4722, 0.8153], ["Mg", 0.8112, 0.826, 0.8257], ["Ge", 0.5463, 0.1632, 0.5958], ["Ge", 0.5919, 0.8614, 0.8648], ["O", 0.4595, 0.0367, 0.5771], ["Mg", 0.123, 0.9628, 0.5682], ["O", 0.9935, 0.8211, 0.8822], ["O", 0.4969, 0.6034, 0.6345], ["O", 0.7914, 0.225, 0.9506], ["Ge", 0.1167, 0.5866, 0.9317], ["O", 0.0211, 0.6161, 0.5185], ["O", 0.6103, 0.1325, 0.4419], ["Mg", 0.3846, 0.8442, 0.6997], ["O", 0.2811, 0.0389, 0.8967], ["O", 0.0124, 0.173, 0.7693], ["Mg", 0.9328, 0.1333, 0.7176], ["O", 0.9491, 0.0379, 0.4734], ["O", 0.654, 0.629, 0.4546], ["O", 0.6311, 0.5232, 0.876], ["O", 0.7805, 0.2288, 0.8043], ["N", 0.1474, 0.9909, 0.826], ["Ge", 0.9787, 0.727, 0.5538], ["O", 0.2091, 0.6156, 0.8872], ["O", 0.1334, 0.6257, 0.4398], ["O", 0.8023, 0.778, 0.7617], ["O", 0.6084, 0.2365, 0.5553], ["O", 0.5111, 0.8004, 0.9441], ["O", 0.2532, 0.5223, 0.7493], ["Ge", 0.5853, 0.6689, 0.5959], ["O", 0.7083, 0.5643, 0.5954], ["Ge", 0.3003, 0.0491, 0.8412], ["O", 0.0494, 0.0818, 0.6028], ["O", 0.3612, 0.2354, 0.5054], ["O", 0.4021, 0.8108, 0.562], ["O", 0.357, 0.1914, 0.8335], ["O", 0.2898, 0.3365, 0.5856], ["Mg", 0.267, 0.8363, 0.7832], ["O", 0.8153, 0.725, 0.5466], ["Ge", 0.1295, 0.1486, 0.6413], ["O", 0.3193, 0.7486, 0.4833], ["Ge", 0.5332, 0.4467, 0.9125], ["Ge", 0.7045, 0.2453, 0.671], ["O", 0.4023, 0.3745, 0.6612], ["O", 0.726, 0.8019, 0.8864], ["O", 0.0671, 0.8184, 0.6726], ["Ge", 0.9769, 0.3394, 0.6016], ["O", 0.0274, 0.705, 0.9528], ["O", 0.7943, 0.4986, 0.7717], ["Mg", 0.0596, 0.6792, 0.852], ["Mg", 0.8642, 0.7657, 0.9252], ["Ge", 0.3651, 0.6574, 0.8848], ["O", 0.8554, 0.2019, 0.6706], ["O", 0.8708, 0.4488, 0.9604], ["Mg", 0.7098, 0.5794, 0.5329], ["Ge", 0.3859, 0.9194, 0.9201], ["N", 0.898, 0.3338, 0.8717], ["O", 0.6802, 0.1554, 0.8791], ["Mg", 0.3682, 0.8933, 0.5126], ["O", 0.5399, 0.1835, 0.9579], ["Mg", 0.1451, 0.1702, 0.9154], ["Ge", 0.9736, 0.4682, 0.5188], ["O", 0.6369, 0.4342, 0.9521], ["O", 0.0084, 0.4224, 0.468], ["Ge", 0.0315, 0.962, 0.8661]]}, "structure_after_r2scan": {"lattice_angstrom": [[11.229, 0.0, 0.0], [0.0, 11.229, 0.0], [0.0, 0.0, 32.655]], "sites_fractional": [["Ge", 0.0373, 0.0406, 0.434], ["Ge", 0.2312, 0.2521, 0.4155], ["Ge", 0.0242, 0.5108, 0.4278], ["Ge", 0.2428, 0.7229, 0.4384], ["Ge", 0.4957, 0.0271, 0.4271], ["Ge", 0.7319, 0.2186, 0.4347], ["Ge", 0.5406, 0.5151, 0.4352], ["Ge", 0.7361, 0.7342, 0.4301], ["Ge", 0.3723, 0.1308, 0.3788], ["Ge", 0.3814, 0.6176, 0.391], ["Ge", 0.8781, 0.1219, 0.3877], ["Ge", 0.8735, 0.6215, 0.3875], ["Si", 0.1141, 0.3823, 0.3779], ["Si", 0.134, 0.8764, 0.3936], ["Si", 0.6395, 0.3741, 0.3888], ["Si", 0.6175, 0.8754, 0.3903], ["Si", 0.2462, 0.994, 0.3446], ["Si", 0.2545, 0.5015, 0.3442], ["Si", 0.7483, 0.9951, 0.3469], ["Si", 0.7528, 0.4975, 0.3447], ["Ge", 0.9922, 0.248, 0.3419], ["Ge", 0.0042, 0.7554, 0.3478], ["Ge", 0.5089, 0.26, 0.344], ["Ge", 0.4989, 0.75, 0.3461], ["Ge", 0.1264, 0.1236, 0.3009], ["Ge", 0.3736, 0.3764, 0.3009], ["Ge", 0.1264, 0.6236, 0.3009], ["Ge", 0.3736, 0.8764, 0.3009], ["Ge", 0.6264, 0.1236, 0.3009], ["Ge", 0.8736, 0.3764, 0.3009], ["Ge", 0.6264, 0.6236, 0.3009], ["Ge", 0.8736, 0.8764, 0.3009], ["Ge", 0.0014, 0.9986, 0.2569], ["Ge", 0.2486, 0.2514, 0.2569], ["Ge", 0.0014, 0.4986, 0.2569], ["Ge", 0.2486, 0.7514, 0.2569], ["Ge", 0.5014, 0.9986, 0.2569], ["Ge", 0.7486, 0.2514, 0.2569], ["Ge", 0.5014, 0.4986, 0.2569], ["Ge", 0.7486, 0.7514, 0.2569], ["Ge", 0.3736, 0.1236, 0.214], ["Ge", 0.3736, 0.6236, 0.214], ["Ge", 0.8736, 0.1236, 0.214], ["Ge", 0.8736, 0.6236, 0.214], ["Si", 0.1264, 0.3764, 0.214], ["Si", 0.1264, 0.8764, 0.214], ["Si", 0.6264, 0.3764, 0.214], ["Si", 0.6264, 0.8764, 0.214], ["Si", 0.2486, 0.9986, 0.1719], ["Si", 0.2486, 0.4986, 0.1719], ["Si", 0.7486, 0.9986, 0.1719], ["Si", 0.7486, 0.4986, 0.1719], ["Ge", 0.0014, 0.2514, 0.1719], ["Ge", 0.0014, 0.7514, 0.1719], ["Ge", 0.5014, 0.2514, 0.1719], ["Ge", 0.5014, 0.7514, 0.1719], ["Ge", 0.1264, 0.1236, 0.129], ["Ge", 0.3736, 0.3764, 0.129], ["Ge", 0.1264, 0.6236, 0.129], ["Ge", 0.3736, 0.8764, 0.129], ["Ge", 0.6264, 0.1236, 0.129], ["Ge", 0.8736, 0.3764, 0.129], ["Ge", 0.6264, 0.6236, 0.129], ["Ge", 0.8736, 0.8764, 0.129], ["Ge", 0.9956, 0.001, 0.0852], ["Ge", 0.2486, 0.2501, 0.0893], ["Ge", 0.9995, 0.4989, 0.0837], ["Ge", 0.2469, 0.7491, 0.0836], ["Ge", 0.5023, 0.0016, 0.0858], ["Ge", 0.7496, 0.2538, 0.0813], ["Ge", 0.5011, 0.5067, 0.0823], ["Ge", 0.7469, 0.7474, 0.084], ["Ge", 0.3701, 0.1282, 0.0465], ["Ge", 0.3672, 0.6275, 0.0358], ["Ge", 0.8705, 0.1145, 0.0365], ["Ge", 0.8542, 0.6044, 0.0391], ["Si", 0.1366, 0.3718, 0.0455], ["Si", 0.1216, 0.8803, 0.043], ["Si", 0.6331, 0.3914, 0.0378], ["Si", 0.6196, 0.8768, 0.0419], ["Si", 0.2403, 0.0148, 0.0053], ["Si", 0.2682, 0.4635, 0.9999], ["Si", 0.7624, 0.961, 0.9971], ["Si", 0.7181, 0.5001, 0.9772], ["Ge", 0.0384, 0.222, 0.0028], ["Ge", 0.9764, 0.7558, 0.0057], ["Ge", 0.4831, 0.2677, 0.0041], ["Ge", 0.4517, 0.8097, 0.9976], ["Ge", 0.8658, 0.3173, 0.9309], ["O", 0.3721, 0.3711, 0.9832], ["O", 0.4176, 0.5674, 0.9268], ["O", 0.9711, 0.0763, 0.8974], ["Ge", 0.1863, 0.4462, 0.5679], ["O", 0.2242, 0.9097, 0.7299], ["O", 0.789, 0.2424, 0.4811], ["O", 0.0533, 0.2833, 0.6413], ["Ge", 0.4908, 0.463, 0.6639], ["Mg", 0.3386, 0.6392, 0.5415], ["O", 0.756, 0.0301, 0.7489], ["O", 0.5347, 0.1116, 0.7918], ["O", 0.8423, 0.8054, 0.4604], ["O", 0.2595, 0.1392, 0.6446], ["O", 0.3475, 0.928, 0.8162], ["Ge", 0.3218, 0.6017, 0.7242], ["Ge", 0.0857, 0.915, 0.7069], ["Ge", 0.0035, 0.0259, 0.7897], ["Ge", 0.2731, 0.1007, 0.4899], ["Ge", 0.098, 0.5669, 0.7776], ["O", 0.396, 0.0017, 0.4702], ["Mg", 0.6044, 0.9251, 0.6508], ["Ge", 0.7533, 0.5102, 0.6427], ["O", 0.5028, 0.4388, 0.4816], ["O", 0.0068, 0.2664, 0.9508], ["Mg", 0.5133, 0.2092, 0.8428], ["Ge", 0.732, 0.8482, 0.5708], ["N", 0.1544, 0.4998, 0.9714], ["Mg", 0.8729, 0.7742, 0.6511], ["O", 0.5592, 0.6065, 0.789], ["O", 0.9734, 0.5969, 0.747], ["Ge", 0.8834, 0.9026, 0.5018], ["O", 0.8436, 0.2316, 0.5841], ["O", 0.4308, 0.8919, 0.6534], ["O", 0.2176, 0.5869, 0.5863], ["Mg", 0.5957, 0.4645, 0.7531], ["Mg", 0.8411, 0.084, 0.6177], ["O", 0.306, 0.372, 0.4407], ["Mg", 0.8205, 0.1452, 0.855], ["Mg", 0.5883, 0.6688, 0.9183], ["O", 0.2269, 0.0013, 0.526], ["O", 0.1317, 0.6964, 0.8052], ["O", 0.8279, 0.9114, 0.6065], ["Ge", 0.6657, 0.1506, 0.768], ["O", 0.5574, 0.3768, 0.8128], ["Ge", 0.0148, 0.3989, 0.8653], ["O", 0.7146, 0.6338, 0.9579], ["O", 0.2822, 0.792, 0.9017], ["O", 0.2709, 0.6748, 0.6807], ["N", 0.162, 0.1424, 0.4511], ["N", 0.0007, 0.8505, 0.5332], ["O", 0.8599, 0.8585, 0.9821], ["O", 0.3626, 0.5243, 0.8474], ["O", 0.6377, 0.2485, 0.7265], ["O", 0.7957, 0.4388, 0.527], ["Ge", 0.3489, 0.2524, 0.6214], ["Mg", 0.2947, 0.3442, 0.8572], ["Ge", 0.3616, 0.3733, 0.4909], ["N", 0.0371, 0.386, 0.5585], ["O", 0.0524, 0.0642, 0.6883], ["O", 0.6213, 0.8912, 0.8214], ["Mg", 0.7385, 0.2679, 0.5372], ["O", 0.4404, 0.3183, 0.8903], ["Ge", 0.6471, 0.1359, 0.9345], ["O", 0.8675, 0.6622, 0.8241], ["Ge", 0.8371, 0.6227, 0.773], ["O", 0.1372, 0.3118, 0.8796], ["O", 0.985, 0.922, 0.7499], ["O", 0.888, 0.4461, 0.6298], ["Ge", 0.3624, 0.8988, 0.6058], ["O", 0.5152, 0.6089, 0.5467], ["N", 0.6186, 0.1128, 0.6385], ["O", 0.3582, 0.7247, 0.7541], ["O", 0.7753, 0.6339, 0.672], ["N", 0.6414, 0.398, 0.6632], ["Ge", 0.706, 0.881, 0.7312], ["O", 0.6939, 0.9964, 0.9549], ["Mg", 0.1501, 0.7133, 0.634], ["Mg", 0.7435, 0.3842, 0.8227], ["O", 0.4555, 0.5108, 0.7156], ["Ge", 0.5157, 0.5258, 0.8295], ["O", 0.7451, 0.9409, 0.5257], ["O", 0.4802, 0.7174, 0.8666], ["O", 0.7553, 0.8838, 0.6818], ["O", 0.9836, 0.5297, 0.8971], ["O", 0.2076, 0.8843, 0.6134], ["N", 0.3381, 0.9287, 0.9778], ["O", 0.5507, 0.8937, 0.7308], ["Mg", 0.4942, 0.9441, 0.7847], ["O", 0.4817, 0.9676, 0.8921], ["O", 0.9854, 0.695, 0.6067], ["O", 0.8847, 0.9803, 0.8278], ["O", 0.152, 0.1118, 0.9802], ["N", 0.6069, 0.808, 0.601], ["O", 0.278, 0.4719, 0.5206], ["O", 0.0491, 0.4679, 0.8181], ["Mg", 0.7822, 0.8177, 0.8268], ["Ge", 0.5185, 0.1489, 0.5953], ["Ge", 0.5651, 0.8536, 0.8683], ["O", 0.4357, 0.0177, 0.5782], ["Mg", 0.1053, 0.9534, 0.5691], ["O", 0.9612, 0.8107, 0.8829], ["O", 0.4743, 0.5963, 0.6365], ["O", 0.7672, 0.2185, 0.9541], ["Ge", 0.0942, 0.5832, 0.933], ["O", 0.9947, 0.6037, 0.5192], ["O", 0.6023, 0.1298, 0.4435], ["Mg", 0.3646, 0.8295, 0.7028], ["O", 0.2525, 0.0279, 0.8991], ["O", 0.9831, 0.1645, 0.7711], ["Mg", 0.906, 0.1232, 0.7188], ["O", 0.9443, 0.0281, 0.4765], ["O", 0.6452, 0.6224, 0.4575], ["O", 0.6018, 0.5158, 0.8774], ["O", 0.7525, 0.219, 0.8055], ["N", 0.1163, 0.985, 0.8287], ["Ge", 0.9549, 0.7125, 0.5555], ["O", 0.1829, 0.6054, 0.8877], ["O", 0.1308, 0.6147, 0.4445], ["O", 0.7707, 0.7697, 0.7637], ["O", 0.5849, 0.2177, 0.5547], ["O", 0.4924, 0.7935, 0.9461], ["O", 0.2179, 0.5076, 0.7504], ["Ge", 0.5594, 0.6571, 0.596], ["O", 0.682, 0.551, 0.5958], ["Ge", 0.2693, 0.0382, 0.843], ["O", 0.0248, 0.0685, 0.6038], ["O", 0.3542, 0.2251, 0.5065], ["O", 0.3744, 0.7937, 0.566], ["O", 0.3277, 0.1801, 0.8364], ["O", 0.2572, 0.3174, 0.5843], ["Mg", 0.2397, 0.8205, 0.7842], ["O", 0.7921, 0.7126, 0.5473], ["Ge", 0.1048, 0.1361, 0.6423], ["O", 0.3101, 0.7435, 0.4858], ["Ge", 0.5039, 0.4386, 0.9134], ["Ge", 0.6746, 0.2328, 0.6715], ["O", 0.372, 0.3652, 0.6586], ["O", 0.6984, 0.7923, 0.8897], ["O", 0.0367, 0.8062, 0.6749], ["Ge", 0.9513, 0.3285, 0.6029], ["O", 0.0036, 0.7027, 0.9534], ["O", 0.7632, 0.4864, 0.7725], ["Mg", 0.0251, 0.6666, 0.8526], ["Mg", 0.8369, 0.7582, 0.9279], ["Ge", 0.3387, 0.6494, 0.8862], ["O", 0.8248, 0.1875, 0.6722], ["O", 0.8445, 0.44, 0.9635], ["Mg", 0.6844, 0.5682, 0.5327], ["Ge", 0.3595, 0.9132, 0.9225], ["N", 0.8709, 0.3245, 0.8744], ["O", 0.6548, 0.1481, 0.8817], ["Mg", 0.3631, 0.8871, 0.5171], ["O", 0.5174, 0.175, 0.9607], ["Mg", 0.1186, 0.16, 0.9167], ["Ge", 0.947, 0.4557, 0.5188], ["O", 0.609, 0.4241, 0.9525], ["O", 0.989, 0.4141, 0.4681], ["Ge", 0.0007, 0.9526, 0.8679]]}, "definitions": "The barrier for holes is the channel's valence edge less the insulator's, and that for electrons is the insulator's conduction edge less the channel's. By our own rule, the glass's valence edge passes over one filled level for every 20 anions, which in oxides usually puts it 0.2 to 0.7 eV under the highest, and with nitrogen can put it further. Its conduction edge passes over up to as many empty levels that are spread over fewer than ten atoms.", "run_times": ["r²SCAN and HSE06 on the channel's crystal in our DFT code (8 atoms): 227 s on 16 vCPUs (AMD EPYC).", "melt, quench and vibrations of the glass with PET-MAD, 6 runs (121 atoms): 3,193 to 3,471 s each on 4 vCPUs (AMD EPYC).", "r²SCAN relaxation of the glass in our DFT code, 6 runs (121 atoms): 292 to 993 s each on 16 vCPUs (AMD EPYC, Intel Xeon).", "levels of the glass in our DFT code, once with HSE06 and twice with dielectric-dependent PBE0, 6 runs (121 atoms): 410 to 2,894 s each on 16 vCPUs (AMD EPYC, Intel Xeon).", "melt and quench of the insulator on the channel with PET-MAD, 10 runs (247 atoms): 771 to 1,704 s each on 16 vCPUs (AMD EPYC, Intel Xeon).", "r²SCAN relaxation of the stack in our DFT code, 10 runs (247 atoms): 193 to 1,068 s each on 16 vCPUs (Intel Xeon)."]}